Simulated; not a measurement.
{"formula": "GeO2", "space_group": "P4_12_12", "property": "a calculation that gave no result", "of": {"calculation": "a search for hops in a learned potential", "settings": {"ion": "O", "by": "interstitial"}}, "method": {"name": "a search for hops in a learned potential, for the crystal as relaxed in r²SCAN", "program": "UPET 0.3.1, and the DFT code"}, "notes": ["The remaining notes are on the crystal's structure and ground state.", "The gap in r²SCAN is typically 20 to 30% too narrow, by our tests."], "structure": {"cell": {"a": 4.98, "c": 7.11}, "sites": [["Ge", "4a", 0.1742, 0.1742, 0], ["O", "8b", 0.1671, 0.7742, 0.4573]], "relaxed_in": "r²SCAN", "starting_structure": "a calculated one from the Materials Project"}, "ground_state": {"method": "r²SCAN", "program": "dft", "energy_above_hull_meV_per_atom": 72, "magnetic_order": "none"}, "notes_on_the_results": {"notes": ["No barrier is given for interstitial O, since the search in the learned potential failed to reach the saddle of a hop that may decide the barrier, and a second search, in PET-OMat, gave no sound path either. So DFT had no sound path to calculate. The search ran in the learned potential PET-MAD, in a supercell of 48 atoms that repeats every 10.0 Å, with the crystal's lattice held. The interstitial and its saddles were then relaxed again in a cell of 288 atoms (17.3 Å), whose energies are given. The potential has no notion of charge. The interstitial can rest in several forms. Form A is at (0.09, 0.30, 0.22), with 1 Ge at 1.78 Å and 1 O at 1.48 Å. Form B, which is 0.10 eV higher, is at (0.42, 0.27, 0.15), with 1 Ge at 1.78 Å and 1 O at 1.49 Å. Form C, which is 0.12 eV higher, is at (0.20, 0.49, 0.12), with 1 Ge at 1.77 Å and 1 O at 1.49 Å. Form D, which is 0.87 eV higher, is at (0.24, 0.13, 0.32), with 1 Ge at 2.03 Å and 1 O at 1.51 Å. Energies are counted from the interstitial's lowest form. The interstitial's lowest hops are one from form A to form B, in which 2 atoms move together, by 0.96 and 0.89 Å, with its saddle at 0.65 eV; one from form A to form C, in which 2 atoms move together, by 1.07 and 0.96 Å, at 0.82 eV (0.67 in the smaller cell); one from form A to form B, in which 2 atoms move together, by 2.71 and 0.89 Å, at 1.12 eV (1.97 in the smaller cell); one from form A to form D, in which 2 atoms move together, by 1.27 and 0.96 Å, at 1.21 eV; one from form D to form D, of 2.88 Å, at 1.51 eV in the smaller cell. A saddle that is given only for the smaller cell couldn't be followed into the larger. Of 40 candidate hops, 14 were followed to a saddle. The search dropped 6 of the 40 beforehand, for lying over about 5 eV halfway or for sliding to another resting place. As the potential relaxes them, without DFT, the hops that it followed to a saddle cross the crystal along a, or along a like direction in a separate row at 1.12 eV, which fails a check and may be far off. That figure doesn't count as a value. Halfway along, and roughly relaxed by the potential in the smaller cell, one hop whose saddle wasn't reached lies at 0.33 eV. The search broke down there, so that is no result. The search was then repeated with PET-OMat as the potential. As the potential relaxes them, without DFT, the hops that it followed to a saddle cross the crystal along a, or along a like direction in a separate row at 0.85 eV. That figure doesn't count as a value. Every barrier, place, length and energy here, but the perfect crystal's, comes from structures that the learned potential relaxed and DFT didn't. Fixed settings of the search for hops, unless a run says otherwise: BFGS relaxes the defect's forms to 0.015 eV/Å or for 150 steps, whichever comes first. Each hop is first relaxed halfway along, in up to 5 of the roomiest ways past the atoms in between. Only hops that may bear on a barrier, and a few more, get a band, by one of those ways. Another way gets one only if its middle lies below that band's top, so a lower way can be missed. A band starts with 5 to 9 images between its ends, and has springs of 1 eV/Å² and the improved tangent. FIRE moves it to 0.3 eV/Å or for 25 steps, and then, with its top image climbing and looser limits for the others, to 0.04 eV/Å or for 80 steps. A band that passes a resting place is split there. A top image that hasn't settled is then moved on its own, by BFGS. A hop is given up if its ends relax to other places, if over 0.12 eV/Å is left on its top image, or if an atom jumps over 2.2 Å between images. In a larger cell BFGS relaxes each form and saddle to 0.01 eV/Å or for 110 steps, with a saddle kept from moving along its unstable mode, or along its band if none is found. It counts as lost there if its fastest atom's distance to one of its 4 nearest neighbours changes by over 0.3 Å. Any band still running 120 minutes into the search is stopped, and so is any relaxation at 180 minutes. Fixed settings of the denser bands in PET-MAD: up to 12 hops that still have no saddle, and may decide the easiest path or the barrier that was asked for, get such bands from two starts, and keep the lower. Those have 7 to 35 images between their ends, whatever number the run has set, and springs of 5 eV/Å². FIRE moves them whole for up to 250 steps, and only then do their top images climb, by BFGS. They are given up 220 minutes into the search, and in this potential the search's other two limits on time are 180 minutes longer than usual. Within one search, any second potential only recalculates the energies, with no atom moved, and its figures aren't given here.", "The remaining notes are on the crystal's structure and ground state.", "The crystal lies 72 meV per atom above another structure of this formula, one from the Materials Project in space group P4_2/mnm."]}, "run_times": {"this_calculation": ["The learned potential PET-MAD, relaxations and nudged elastic bands for an interstitial's hops, then single points of the smaller cell in PET-OMat (49 atoms, at least 14 paths, minima and saddles relaxed again with 289 atoms): 4.1 h on 16 vCPUs (AMD EPYC).", "The learned potential PET-OMat, relaxations and nudged elastic bands for an interstitial's hops, then single points of the smaller cell in PET-MAD (49 atoms, at least 19 paths, minima and saddles relaxed again with 289 atoms): 2.8 h on 16 vCPUs (Intel Xeon).", "Together these used 111 vCPU-hours."]}}